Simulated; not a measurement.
{"conductor": "Ru (hcp)", "boundary": "(11-23)[1-100] symmetric tilt boundary", "disorientation_deg": 87, "guest": "Sn", "series": ["The resistance that guests add to the (11-23)[1-100] symmetric tilt boundary of Ru (hcp)", "The resistance that Sn adds to conductors' grain boundaries"], "method": "Landauer transmission at zero bias between two semi-infinite perfect crystals, from plane-wave PAW DFT in our DFT code, in r²SCAN, PBEsol and LAK (the meta-GGA of Lebeda, Aschebrock and Kümmel), all on one structure. The junction's potential comes from a slab of 101 atoms, with about 15 Å or more of each crystal, k-points that span 38 Å or more, a Gaussian smearing of 0.1 eV and no search for lower electronic states. Each crystal's potential comes from a bulk run of its own. The plane waves fade out smoothly around 450 eV in r²SCAN, 360 eV in PBEsol and 570 eV in LAK. The conductance per area, G, is averaged over the electrons' energies at 300 K, with the atoms at rest, and is summed over 507 inequivalent k-points in r²SCAN, which the program refined. With G₁ and G₂ the perfect crystals' ballistic conductances, the specific resistance is 1/G − (1/G₁ + 1/G₂)/2, a formula that takes the arriving electrons' directions to be randomised. 1 fΩ m² is 10⁻¹⁵ Ω m². Those sizes and methods are of the cell with 3.63 guests per nm². The clean boundary has the same cutoffs, in its own repeat.", "structure_found_by": "The clean boundary is flat, ordered and at 0 K. 1,621 trials on interatomic potentials, ranked by the learned potential PET-MAD, proposed its forms. r²SCAN relaxed the best in a periodic bicrystal, whose boundaries are about 13 Å apart, and this is the lowest that ended soundly, or the simplest that ties with it. It was then set between two perfect crystals at r²SCAN's lattice, which were held at the offset of that bicrystal's grains, and r²SCAN relaxed the 19 Å between them again, in a slab with about 7 Å or more of each. At 1.21 guests per nm², a learned potential proposed the guest's sites, r²SCAN relaxed 7 of them, and the lowest sound one was taken. Each denser cell starts from that site in a smaller repeat, with no new search, so it needn't be the lowest form at its coverage, and whether it would form wasn't calculated. Every cell was relaxed as a bicrystal with guests at one of its two boundaries, whose grains could part and slide, and then between perfect crystals as the clean one was. The guests are an ordered array, and not a random one. The dilute guest had no moment over 0.1 μB, so no cell has spin.", "tests": "On 15 ordered grain boundaries in 11 conductors, 25 Å of each crystal in the slab changed the resistance by at most 0.5%. Relaxing a region about 10 Å thicker around each of those boundaries changed its resistance by at most 2%. As a second code, SIESTA with TBtrans repeated 200 of our smaller ordered boundaries in PBEsol, on the same structures and by the same formula. Of those, 95 had a guest, and 183 were drawn at random. It gave no result on 2 more. Our DFT code's whole resistance differed from SIESTA's by a median 1.3%, and by at most 20%. In seven null tests, in which the guest was the host's own atom in a shaken supercell, the resistance came within 1.5% of the clean boundary's, and our margin for a real change is twice that. Without the refined run, what the guests add in the main method moved by a median 0.2% of the clean boundary's resistance, and by at most 3%, in 51 cells of 19 cases. A null test at copper's coherent twin was then 3.6% off, so without that run the margin is 7% at a boundary that reflects under a tenth.", "lab_check": "We found no usable measurement of what a known amount of an impurity adds to a boundary's resistance. On elemental metals' clean boundaries this method missed its lab check, as in earlier studies, since real polycrystals resisted up to several times as much.", "the_dilute_site": {"about": "In r²SCAN, PBEsol and RPBE, on r²SCAN's structures, scaled to each method's lattice, at a fixed length and at 0 K. A negative energy favours the boundary over the guest's lowest site in the bulk. In 20 tests, twice the area moved such an energy by about 0.04 eV on average (3 to 6% of the mean size), and by 0.2 eV at most. The lab check above isn't of these energies.", "sort": "in place of Ru", "distance_from_the_boundary's_plane_A": 0.0, "segregation_energy_eV": {"r²SCAN": -1.34, "PBEsol": -1.39, "RPBE": -1.28}}, "by_coverage": [{"guests_per_nm2": 1.21, "guests'_spacing_along_their_rows_and_between_those_A": [9.2, 9.0], "doubts": ["Some of these results are doubtful; see the notes after them."], "results": {"r²SCAN": {"specific_resistance_fOhm_m2": 0.651, "conductance_per_fOhm_m2": 0.8167, "perfect_crystal's_ballistic_conductance_per_fOhm_m2": 1.74, "percent_of_channels_reflected": 53.1, "program's_estimate_of_the_k_sum's_error_in_the_conductance_percent": 0.8}, "PBEsol": {"specific_resistance_fOhm_m2": 0.65, "conductance_per_fOhm_m2": 0.8138, "perfect_crystal's_ballistic_conductance_per_fOhm_m2": 1.73, "percent_of_channels_reflected": 52.9, "program's_estimate_of_the_k_sum's_error_in_the_conductance_percent": 0.8}, "LAK": {"specific_resistance_fOhm_m2": 0.656, "conductance_per_fOhm_m2": 0.8143, "perfect_crystal's_ballistic_conductance_per_fOhm_m2": 1.75, "percent_of_channels_reflected": 53.5, "program's_estimate_of_the_k_sum's_error_in_the_conductance_percent": 0.7}}, "clean_boundary's_specific_resistance_fOhm_m2": {"r²SCAN": 0.649, "PBEsol": 0.648, "LAK": 0.657}, "added_resistance_fOhm_m2": {"r²SCAN": 0.001, "PBEsol": 0.003, "LAK": 0.0}, "added_as_percent_of_the_clean": {"r²SCAN": 0, "PBEsol": 0, "LAK": 0}, "agreement": "The change is within our margin of 3% in every method.", "in_r²SCAN": {"guest's_neighbours_within_1.25_times_its_shortest_bonds_A": {"Ru": [2.71, 2.71, 2.73, 2.73, 2.8, 2.81, 2.88, 2.88, 2.93, 2.93, 2.96, 2.96]}, "widening_over_the_clean_boundary_A": 0.04, "grains'_slide_from_the_start_A": 0.04, "largest_change_in_a_distance_under_3.5_A_from_the_start_A": 0.01, "guest's_Bader_charge_e": 0.6}, "notes_on_the_results": {"doubts": ["In r²SCAN and PBEsol and LAK this cell or the clean one lacks the second, refined self-consistent run, so their difference is less sure.", "In the transmission's longer slab r²SCAN leaves a force of 0.12 eV/Å on a relaxed atom."]}}, {"guests_per_nm2": 3.63, "guests'_spacing_along_their_rows_and_between_those_A": [4.7, 5.9], "doubts": ["Some of these results are doubtful; see the notes after them."], "results": {"r²SCAN": {"specific_resistance_fOhm_m2": 0.694, "conductance_per_fOhm_m2": 0.7884, "perfect_crystal's_ballistic_conductance_per_fOhm_m2": 1.74, "percent_of_channels_reflected": 54.7, "program's_estimate_of_the_k_sum's_error_in_the_conductance_percent": 0.7}, "PBEsol": {"specific_resistance_fOhm_m2": 0.688, "conductance_per_fOhm_m2": 0.79, "perfect_crystal's_ballistic_conductance_per_fOhm_m2": 1.73, "percent_of_channels_reflected": 54.4, "program's_estimate_of_the_k_sum's_error_in_the_conductance_percent": 0.7}, "LAK": {"specific_resistance_fOhm_m2": 0.709, "conductance_per_fOhm_m2": 0.7801, "perfect_crystal's_ballistic_conductance_per_fOhm_m2": 1.75, "percent_of_channels_reflected": 55.3, "program's_estimate_of_the_k_sum's_error_in_the_conductance_percent": 0.7}}, "clean_boundary's_specific_resistance_fOhm_m2": {"r²SCAN": 0.649, "PBEsol": 0.648, "LAK": 0.657}, "added_resistance_fOhm_m2": {"r²SCAN": 0.045, "PBEsol": 0.04, "LAK": 0.053}, "added_as_percent_of_the_clean": {"r²SCAN": 7, "PBEsol": 6, "LAK": 8}, "agreement": "All 3 methods with a value have it raise the resistance, by 6% to 8%.", "in_r²SCAN": {"guest's_neighbours_within_1.25_times_its_shortest_bonds_A": {"Ru": [2.67, 2.67, 2.73, 2.73, 2.82, 2.82, 2.88, 2.89, 2.92, 2.92, 2.94, 2.94]}, "widening_over_the_clean_boundary_A": 0.13, "grains'_slide_from_the_start_A": 0.11, "largest_change_in_a_distance_under_3.5_A_from_the_start_A": 0.15, "guest's_Bader_charge_e": 0.62}, "notes_on_the_results": {"doubts": ["In r²SCAN and PBEsol and LAK this cell or the clean one lacks the second, refined self-consistent run, so their difference is less sure.", "In the transmission's longer slab r²SCAN leaves a force of 0.13 eV/Å on a relaxed atom."]}}], "the_boundary": {"about": "In r²SCAN, for the clean boundary in the periodic bicrystal. A bond joins atoms within 3.24 Å. An atom is disturbed if its neighbours lie, as a root mean square, over a tenth of the shortest bond from their places in either grain.", "lattice_constants_A": [2.704, 2.704, 4.262], "energy_J_m2": 1.886, "excess_volume_A3_per_A2": 0.29, "repeat's_area_A2": 27.6, "the_boundary's_plane_is": "no mirror or glide plane", "disturbed_atoms_per_nm2": 32.7, "net_bonds_missing_per_nm2": 7.3, "shortest_distances_A": {"bicrystal": {"Ru–Ru": 2.43}, "bulk": {"Ru–Ru": 2.64}}}, "structure_at_3.63_guests_per_nm2": {"guest's_place_among_the_atoms_between_counted_from_0": 19, "repeat_in_the_plane_A": [[4.6836, 0.0, 0.0], [-2.3418, 5.8839, 0.0]], "lower_crystal": {"fills_the_heights_below_A": 3.328, "vectors_A": [[4.6836, 0.0, 0.0], [2.3418, 5.8839, 0.0], [2.3418, 0.9321, 0.9794]], "atoms_A": [["Ru", 2.171, 1.546, 5.042], ["Ru", 3.732, 0.002, 6.511]]}, "atoms_between_A": [["Ru", -0.95, 3.088, 3.577], ["Ru", -0.169, 0.614, 4.067], ["Ru", 1.39, 4.029, 4.551], ["Ru", 2.171, 1.559, 5.034], ["Ru", -0.95, 4.964, 5.524], ["Ru", -0.171, 2.489, 6.019], ["Ru", 3.731, 0.006, 6.51], ["Ru", 2.175, 3.405, 7.008], ["Ru", 1.392, 0.936, 7.49], ["Ru", -0.176, 4.355, 7.975], ["Ru", 3.73, 1.876, 8.473], ["Ru", 2.176, 5.286, 8.94], ["Ru", 1.389, 2.804, 9.439], ["Ru", 2.167, 0.321, 9.957], ["Ru", -0.988, 3.766, 10.459], ["Ru", -0.15, 1.262, 10.918], ["Ru", 1.387, 4.669, 11.341], ["Ru", 2.244, 2.1, 11.864], ["Ru", -1.087, 5.605, 12.432], ["Sn", 0.061, 3.041, 13.089], ["Ru", 1.211, 5.604, 13.747], ["Ru", 2.563, 2.099, 14.314], ["Ru", -1.264, 4.668, 14.838], ["Ru", 0.274, 1.26, 15.26], ["Ru", 1.111, 3.764, 15.719], ["Ru", 2.639, 0.32, 16.221], ["Ru", 3.418, 2.803, 16.739], ["Ru", -2.053, 5.284, 17.238], ["Ru", 1.077, 1.874, 17.705], ["Ru", 0.299, 4.354, 18.203], ["Ru", 3.415, 0.935, 18.688], ["Ru", 2.632, 3.403, 19.17], ["Ru", 1.076, 0.005, 19.668], ["Ru", 0.294, 2.488, 20.158], ["Ru", 1.074, 4.963, 20.654], ["Ru", 2.636, 1.557, 21.144], ["Ru", -1.267, 4.028, 21.626], ["Ru", 0.292, 0.612, 22.111], ["Ru", 1.073, 3.087, 22.601]], "upper_crystal": {"fills_the_heights_above_A": 22.85, "vectors_A": [[-4.6836, 0.0, 0.0], [-2.3418, -5.8839, 0.0], [-2.3418, -0.9321, 0.9794]], "atoms_A": [["Ru", 2.636, -1.543, 18.198], ["Ru", 1.075, 0.001, 19.667]]}}, "run_times": ["r²SCAN relaxation between two leads, in our DFT code (67 atoms): 12 s on one H200.", "r²SCAN relaxation of a bicrystal and its third vector, in our DFT code (156 atoms): 15 s on one H100.", "r²SCAN relaxation of a bicrystal and its third vector, in our DFT code (156 atoms): 115 s on 32 vCPUs (Intel Xeon).", "r²SCAN relaxation between two leads, in our DFT code, 2 runs (67 to 201 atoms): 149 to 464 s each on 32 vCPUs (AMD EPYC, Intel Xeon).", "r²SCAN transmission in our DFT code, 2 runs (101 to 303 atoms): 72 to 427 s each on one H100.", "PBEsol transmission in our DFT code, 2 runs (101 to 303 atoms): 78 to 414 s each on one H100.", "LAK transmission in our DFT code, 2 runs (101 to 303 atoms): 91 to 665 s each on one H100.", "r²SCAN transmission in our DFT code (101 atoms): 678 s on 32 vCPUs (AMD EPYC).", "PBEsol transmission in our DFT code (101 atoms): 894 s on 32 vCPUs (Intel Xeon).", "LAK transmission in our DFT code (101 atoms): 980 s on 32 vCPUs (AMD EPYC).", "r²SCAN relaxation of a bicrystal and its third vector, in our DFT code, 2 runs (52 atoms): 75 to 152 s each on 16 vCPUs (AMD EPYC 9755, Intel Xeon 6975P-C)."]}